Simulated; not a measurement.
{"formula": "Cu2NiSiO5", "space_group": "C2/m", "property": "altermagnetism and spin splitting", "method": {"name": "r²SCAN+U (U = 2.4 eV on Ni)", "program": "dft", "known_error": "Its classing of a given order agreed with a second analysis for all 137 antiferromagnets in our tests, so it is as sure as the calculated order and structure."}, "notes": ["These values belong to the calculated collinear order, which may well not be the real one, and another order would have others.", "The remaining notes are on the crystal's structure and ground state.", "r²SCAN binds monovalent Cu in oxides too weakly against divalent Cu and the metal, by about 0.1 eV for each Cu atom in our test against measurement. So it makes Cu₂O unstable against CuO and Cu, though the real one is stable.", "r²SCAN+U can choose the wrong magnetic order, or give one to a crystal that really has none."], "caution": "The crystal's structure or ground state is in some doubt; see the notes after the results.", "values": {"is_altermagnet": false, "largest_spin_moment_within_a_sphere_μB": 1.71}, "structure": {"cell": {"a": 9.341, "b": 6.251, "c": 7.909, "beta": 118.82}, "sites": [["Cu", "4e", 0.25, 0.25, 0], ["Cu", "4i", 0.1124, 0, 0.1998], ["Ni", "4h", 0, 0.2624, 0.5], ["Si", "4i", 0.272, 0, 0.6482], ["O", "4i", 0.1047, 0, 0.4336], ["O", "4i", 0.1288, 0, 0.9701], ["O", "4i", 0.4355, 0, 0.6277], ["O", "8j", 0.2435, 0.2173, 0.7449]], "relaxed_in": "r²SCAN+U (U = 2.4 eV on Ni)", "starting_structure": "a calculated one from the Open Quantum Materials Database"}, "ground_state": {"method": "r²SCAN+U", "program": "dft", "energy_above_hull_meV_per_atom": 42, "magnetic_order": "antiferromagnetic"}, "notes_on_the_results": {"notes": ["In the calculated order, spins are parallel out to 2.83 Å, and opposed in half of the Cu1–Cu2 pairs at 2.92 Å and in all of the Ni–Ni pairs at 2.97 Å. An element's sites are numbered as they come in the structure. The real crystal's pattern can be another.", "It isn't an altermagnet, since a translation takes one spin's atoms to the other's, which makes the two spins' bands the same at every k-point. None of the orders that were searched is one.", "The remaining notes are on the crystal's structure and ground state.", "In its magnetic order, a distortion shifts atoms by up to 0.02 Å, which is averaged out in the structure that is given.", "The crystal has moments on Cu, which has no U, and in our tests on such compounds the gap in r²SCAN+U was typically a third of HSE06's."]}}